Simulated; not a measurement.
{"formula": "C17H15NO3", "space_group": "P-1", "property": "Bader charges", "method": {"name": "r²SCAN+rVV10, with Bader's analysis of the density", "program": "our DFT code", "known_error": "In our tests on over 100 crystals, our DFT code's and VASP's mean charges of an element differed by 0.01 e in the median, and by about 0.3 e at most, in perchlorates, where our DFT code's match a calculation with all the electrons."}, "notes": ["Sites are numbered by element in the order of the structure's list, and are given only where an element's atoms differ by 0.05 e or more.", "A Bader charge is not an oxidation state: in a salt it's usually smaller, and in an alloy it also counts how the atoms share the space.", "Our own script averages the atoms' charges, and gives any maximum of the density on a bond between two like atoms of a non-metal or metalloid to those atoms.", "The remaining notes are on the crystal's structure and ground state.", "In a crystal of molecules, the gap in r²SCAN+rVV10 was typically 35 to 45% narrower than by G₀W₀ in our tests."], "values": {"mean_charges_e": {"C": 0.13, "H": 0.11, "O": -1.05, "N": -0.71}, "charges_of_unlike_sites_e": {"C1": -0.04, "C2": -0.04, "C3": -0.04, "C4": -0.03, "C5": -0.03, "C6": -0.03, "C7": -0.03, "C8": -0.01, "C9": 0.0, "C10": -0.03, "C11": 0.38, "C12": 0.01, "C13": -0.01, "C14": 0.47, "C15": 0.01, "C16": 1.64, "C17": -0.02, "H1": 0.09, "H2": 0.04, "H3": 0.06, "H4": 0.1, "H5": 0.09, "H6": 0.07, "H7": 0.1, "H8": 0.07, "H9": 0.1, "H10": 0.14, "H11": 0.08, "H12": 0.04, "H13": 0.03, "H14": 0.65, "H15": 0.02, "O1": -0.67, "O2": -1.25, "O3": -1.24}, "mean_basin_volumes_Å3": {"C": 10.3, "H": 6.0, "O": 16.8, "N": 9.1}}, "structure": {"cell": {"a": 7.779, "b": 8.216, "c": 12.362, "alpha": 106.58, "beta": 89.87, "gamma": 118.26}, "sites": [["C", "2i", 0.0014, 0.0507, 0.3455], ["C", "2i", 0.0685, 0.3388, 0.5501], ["C", "2i", 0.1067, 0.7486, 0.5244], ["C", "2i", 0.1399, 0.8908, 0.6287], ["C", "2i", 0.175, 0.1376, 0.4208], ["C", "2i", 0.169, 0.4365, 0.2333], ["C", "2i", 0.1745, 0.2837, 0.148], ["C", "2i", 0.2129, 0.2851, 0.5234], ["C", "2i", 0.1958, 0.6014, 0.2116], ["C", "2i", 0.2073, 0.2974, 0.041], ["C", "2i", 0.2288, 0.6159, 0.1024], ["C", "2i", 0.2361, 0.4646, 0.0151], ["C", "2i", 0.2742, 0.4864, 0.9071], ["C", "2i", 0.2872, 0.7968, 0.9746], ["C", "2i", 0.2981, 0.6517, 0.8878], ["C", "2i", 0.314, 0.9732, 0.7163], ["C", "2i", 0.4035, 0.3816, 0.6026], ["H", "2i", -0.0233, 0.9403, 0.2648], ["H", "2i", 0.0957, 0.4529, 0.6297], ["H", "2i", 0.1433, 0.4231, 0.3174], ["H", "2i", 0.1555, 0.1558, 0.1667], ["H", "2i", 0.191, 0.7195, 0.276], ["H", "2i", 0.2165, 0.7038, 0.5038], ["H", "2i", 0.2138, 0.1826, 0.9742], ["H", "2i", 0.2848, 0.0928, 0.3998], ["H", "2i", 0.2856, 0.3724, 0.8425], ["H", "2i", 0.3052, 0.9301, 0.9644], ["H", "2i", 0.3282, 0.6759, 0.8066], ["H", "2i", 0.3858, 0.3188, 0.6717], ["H", "2i", 0.459, 0.5381, 0.6421], ["H", "2i", 0.4418, 0.0224, 0.25], ["H", "2i", 0.5164, 0.362, 0.5575], ["O", "2i", 0.2581, 0.9249, 0.1597], ["O", "2i", 0.3382, 0.0883, 0.8109], ["O", "2i", 0.4402, 0.9089, 0.685], ["N", "2i", 0.2575, 0.7811, 0.0785]], "relaxed_in": "r²SCAN+rVV10", "starting_structure": "a measured one from the Crystallography Open Database"}, "ground_state": {"method": "r²SCAN+rVV10", "program": "our DFT code", "energy_above_hull_meV_per_atom": 209, "magnetic_order": "none"}, "notes_on_the_results": {"notes": ["The remaining notes are on the crystal's structure and ground state.", "Its volume ends 8% smaller than in the measured structure from which it began. The calculation leaves out thermal and zero-point expansion."]}, "run_times": {"this_property": ["Our DFT code, r²SCAN+rVV10 single point with Bader charges (72 atoms, 75 k-points): 28 s on 16 vCPUs (AMD EPYC)."]}}